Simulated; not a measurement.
{"formula": "Ta3WSeS7", "space_group": "R3m", "property": "Bader charges", "method": {"name": "r²SCAN+rVV10, with Bader's analysis of the density", "program": "our DFT code", "known_error": "In our tests on over 100 crystals, our DFT code's and VASP's mean charges of an element differed by 0.01 e in the median, and by about 0.3 e at most, in perchlorates, where our DFT code's match a calculation with all the electrons."}, "notes": ["Sites are numbered by element in the order of the structure's list, and are given only where an element's atoms differ by 0.05 e or more.", "A Bader charge is not an oxidation state: in a salt it's usually smaller, and in an alloy it also counts how the atoms share the space.", "Our own script averages the atoms' charges, and gives any maximum of the density on a bond between two like atoms of a non-metal or metalloid to those atoms.", "The values leave out spin–orbit coupling."], "caution": "Some of these results are doubtful; see the notes after them.", "structure": {"cell": {"a": 3.305, "c": 74.24}, "sites": [["Ta", "3a", 0, 0, 0], ["Ta", "3a", 0, 0, 0.2503], ["Ta", "3a", 0, 0, 0.5007], ["W", "3a", 0, 0, 0.7483], ["Se", "3a", 0, 0, 0.4376], ["S", "3a", 0, 0, 0.1463], ["S", "3a", 0, 0, 0.1884], ["S", "3a", 0, 0, 0.3948], ["S", "3a", 0, 0, 0.6456], ["S", "3a", 0, 0, 0.6877], ["S", "3a", 0, 0, 0.8959], ["S", "3a", 0, 0, 0.938]], "relaxed_in": "r²SCAN+rVV10", "starting_structure": "a calculated one, made by putting other elements into a structure from the Materials Project or the Crystallography Open Database and relaxing it with the learned potential PET-OMat"}, "values": {"mean_charges_e": null}, "ground_state": {"method": "r²SCAN+rVV10", "program": "our DFT code", "energy_above_hull_meV_per_atom": 13, "magnetic_order": "ferromagnetic", "kind_of_order_is_decided_in_this_method": false}, "notes_on_the_results": {"notes": ["A run for this analysis departs from the ground state's: a moment differs by 0.58 μB. So one of the two isn't converged, or they are in different states. For that reason its figures, which follow, don't count as the crystal's values.", "Bader charges, in e, as each element's mean: Ta +1.85, W +1.35, Se −0.55 and S −0.91.", "Where an element's atoms differ, their charges by site are: S1 −0.96, S2 −0.93, S3 −0.75, S4 −0.93, S5 −0.93, S6 −0.93 and S7 −0.93.", "The atoms' regions have mean volumes, in Å³, of: Ta 12.5, W 13.8, Se 23.6 and S 22.7.", "The remaining notes are on the crystal's structure and ground state.", "The crystal's relaxation moved far from the starting structure.", "The magnetic order is undecided, since the lowest states are too close to rank with confidence. DFT often gives a metal weak moments that the real one lacks, so this one's may not be real."]}, "run_times": {"this_property": ["Our DFT code, r²SCAN+rVV10 single point with Bader charges (12 atoms, 512 k-points, spin-polarised): 7.0 min on 16 vCPUs (AMD EPYC)."]}}